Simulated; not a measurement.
{"formula": "MnCr3(PO4)6", "space_group": "P1", "property": "refractive index and optical absorption", "method": {"name": "r²SCAN+U by independent particles, moved to HSE06's gap, without excitons, local fields, phonons or spin–orbit coupling", "program": "dft", "known_error": "We have no test on magnets, and in our tests on 54 other crystals with direct gaps over 1.2 eV, it missed the refractive index measured below the gap by 3% on average."}, "notes": ["HSE06 can hold up moments and open a false gap in a compound that is really a metal, as many with one d electron or a mixed valence are.", "The onsets share the error of HSE06's gap. In our tests on 44 magnetic insulators of 3d metals, HSE06 missed the measured gap, mostly an edge of absorption, by 0.7 eV on average, and was usually too wide.", "Coordinates of k are in the reciprocal axes of the conventional cell.", "The remaining notes are on the crystal's structure and ground state.", "In our tests on oxides, the gap in r²SCAN with a U missed measured ones by 0.5 eV on average, and was about as often too wide as too narrow.", "r²SCAN+U can choose the wrong magnetic order, or give one to a crystal that really has none.", "With a U, an order of the d orbitals can distort a crystal far more than it really does."], "caution": "Some of these results are doubtful; see the notes after them.", "values": {"refractive_index_at_long_wavelengths": 3.03, "electronic_permittivity": 9.15, "refractive_index_at_589_nm": 1.66, "refractive_index_at_589_nm_by_polarisation": {"at 9° from a": 1.66, "at 36° from b": 1.4, "nearly perpendicular to the ab plane": 1.94}, "birefringence_at_long_wavelengths": 0.257, "birefringence_at_589_nm": 0.542, "abbe_number": null, "onset_of_direct_absorption_at_1_per_μm_eV": 1.14, "onset_above_band_gap_eV": 0.01, "onset_of_direct_absorption_at_10_per_μm_eV": 1.18, "direct_absorption_at_589_nm_per_μm": 32, "efficiency_of_an_ideal_solar_cell_0.5_μm_thick_by_direct_absorption_percent": 33.0}, "structure": {"cell": {"a": 8.146, "b": 8.161, "c": 8.529, "alpha": 118.24, "beta": 90.29, "gamma": 119.82}, "sites": [["Mn", "1a", 0, 0, 0], ["Cr", "1a", 0.2133, 0.4328, 0.6466], ["Cr", "1a", 0.4924, 0.9855, 0.4815], ["Cr", "1a", 0.7077, 0.4198, 0.1285], ["P", "1a", 0.105, 0.4874, 0.306], ["P", "1a", 0.3211, 0.2076, 0.8128], ["P", "1a", 0.3801, 0.2056, 0.3112], ["P", "1a", 0.6044, 0.9268, 0.8165], ["P", "1a", 0.82, 0.9284, 0.3096], ["P", "1a", 0.8859, 0.4938, 0.8172], ["O", "1a", 0.0919, 0.5456, 0.7903], ["O", "1a", 0.1298, 0.3134, 0.1479], ["O", "1a", 0.1634, 0.5175, 0.4926], ["O", "1a", 0.1742, 0.0368, 0.8545], ["O", "1a", 0.1802, 0.0166, 0.1541], ["O", "1a", 0.245, 0.3375, 0.7961], ["O", "1a", 0.2507, 0.7111, 0.3258], ["O", "1a", 0.3452, 0.076, 0.625], ["O", "1a", 0.3487, 0.3335, 0.4964], ["O", "1a", 0.4584, 0.7028, 0.7982], ["O", "1a", 0.4613, 0.0825, 0.3359], ["O", "1a", 0.5283, 0.3888, 0.9639], ["O", "1a", 0.5308, 0.3776, 0.2732], ["O", "1a", 0.5421, 0.8995, 0.6291], ["O", "1a", 0.5789, 0.1007, 0.9711], ["O", "1a", 0.6123, 0.8701, 0.3248], ["O", "1a", 0.7291, 0.2756, 0.6353], ["O", "1a", 0.8147, 0.9829, 0.8449], ["O", "1a", 0.8318, 0.9621, 0.1467], ["O", "1a", 0.8346, 0.7364, 0.2773], ["O", "1a", 0.8682, 0.6812, 0.8431], ["O", "1a", 0.8827, 0.4647, 0.9804], ["O", "1a", 0.8918, 0.4261, 0.2678], ["O", "1a", 0.9768, 0.1424, 0.4951]], "relaxed_in": "r²SCAN+U (U = 1.7 eV on Mn and 1 eV on Cr)", "starting_structure": "a calculated one from the Materials Project"}, "ground_state": {"method": "r²SCAN+U", "program": "dft", "energy_above_hull_meV_per_atom": 73, "magnetic_order": "ferromagnetic"}, "notes_on_the_results": {"notes": ["Every transition is moved up by 0.96 eV, which makes the least direct gap 1.14 eV, as in HSE06. That is also its band gap, to within 0.02 eV.", "The transition across r²SCAN+U's least direct gap, at a point near k = (0.22, 0.19, −0.59), is weak: its Kane energy 2|p|²/m is 0.04 eV, as a mean over polarisations. No transition at that point up to 3.0 eV higher has a mean Kane energy of 1 eV. But absorption is strong just above that gap, so the transition across the least direct gap doesn't describe the edge.", "The polarisations' onsets lie close together: their spread, from where one reaches 1 per μm to where all do, is 0.01 eV.", "Up to 8 eV, the mean ε₂, smoothed by 0.1 eV, has peaks of 17 at 1.4 eV and 3.1 at 4.7 eV.", "Light of 589 nm lies above the direct gap, so the index there is the real part of a complex one, which we haven't tested and which can change fast with the wavelength. The mean index doesn't rise from 656 nm to 486, where it is 1.58 and 1.06, so it has no Abbe number.", "Sunlight (AM1.5G) offers 43.5 mA/cm² above the band gap of 1.13 eV, of which a film 500 nm thick on a mirror, with no reflection at its front, absorbs 43.0. With only the radiative loss of a perfect absorber with that gap, a film's efficiency would be 33.0%. That is as uncertain as the absorption near the edge.", "The shift exceeds the gap that it corrects, so the strength of the absorption near the edge is uncertain. Where that absorption is strong, the index is uncertain too, even at long wavelengths. In a magnet one shift for all transitions is crude, and those within an ion's own shell, which colour many such crystals, are missing.", "The remaining notes are on the crystal's structure and ground state.", "The crystal's relaxation began in space group R3 with 34 atoms in the primitive cell, and didn't keep that symmetry."]}, "run_times": {"this_property": ["HSE06 single point with band energies (34 atoms, 3×3×3 k-mesh, bands at 13 k-points, spin-polarised): 4.5 min on 16 vCPUs (AMD EPYC).", "r²SCAN+U single point with independent-particle optics (34 atoms, 120 k-points, 60-point k-mesh for the optics, 232 bands, k·p interpolation between the k-points, spin-polarised): 3.4 min on 16 vCPUs (AMD EPYC).", "r²SCAN+U single point with independent-particle optics (34 atoms, 120 k-points, 1 k-point for the optics, 59 empty bands, spin-polarised): 3.4 min on 16 vCPUs (AMD EPYC).", "Together these used 3.0 vCPU-hours."]}}